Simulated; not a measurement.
{"formula": "Sc2HfTi3N6", "space_group": "C2/m", "property": "orbital make-up of the electronic states", "method": {"name": "r²SCAN, with Löwdin's projections of the states", "program": "our DFT code", "known_error": "In our tests on 61 crystals, our DFT code and VASP agreed within 0.05 eV on a centre and 1 point on a share nine times in ten, but another choice of orbitals often changes a share by 10 to 60% of itself, and typically moves a centre by 0.1 eV, or by 0.3 for an early metal's d and 0.7 for a metal's p."}, "notes": ["Our DFT code projects the states on free atoms' orbitals, made orthogonal by Löwdin's method, and our own script averages over energy, so counts and shares are approximate.", "A shell's centre is the mean energy of the middle 80% of its filled states, over all its element's atoms, and its marks are the means around their 10% and 90% points. Its count includes its share of the bonds, so a formally empty shell has one too.", "What a shell has below the lowest energy that is counted, as in the 2s bands of N, O and F, is left out, so its count can be short.", "Energies are from the Fermi level, and states are counted down to −12 eV. A shell may have gaps between its marks, so its centre is a mean and needn't be a level. Weight in a distant band can pull a mark far out, and the centre too.", "Densities of states are of both spins, and are converged to about 5%, except beside narrow peaks and in dips. Those at the Fermi level are averaged over about 0.1 eV, so beside a steep edge they take in its tail.", "The rest of the states lies in shells that aren't named, such as most elements' outer s, or in no orbital, as between the atoms. Most metals' empty p shells aren't projected on, so their neighbours' counts and shares take in part of that weight.", "The d shell of Sc is wide enough to take in part of the neighbours' states, so its weight in the filled states and at the Fermi level can be too high.", "These states are calculated without spin–orbit coupling, which would split Hf 5d."], "values": {"filled_shells": {"Sc 3d": {"electrons_per_atom": 1.6, "centre_eV": -4.32, "lower_mark_eV": -6.6, "upper_mark_eV": -0.8}, "Hf 5d": {"electrons_per_atom": 2.3, "centre_eV": -4.85, "lower_mark_eV": -6.8, "upper_mark_eV": -0.9}, "Ti 3d": {"electrons_per_atom": 2.4, "centre_eV": -3.83, "lower_mark_eV": -6.4, "upper_mark_eV": -0.3}, "N 2p": {"electrons_per_atom": 4.2, "centre_eV": -5.04, "lower_mark_eV": -6.7, "upper_mark_eV": -3.5}}, "states_at_the_fermi_level_per_eV_per_atom": 0.35, "mean_states_per_eV_per_atom_in_ranges_from_the_fermi_level": {"−1.5 to 0 eV": 0.2, "−0.3 to 0 eV": 0.32, "0 to 0.3 eV": 0.38, "0 to 1.5 eV": 0.46}, "shares_at_the_fermi_level_percent": {"Ti 3d": 67, "N 2p": 13, "Sc 3d": 11, "Hf 5d": 7, "the rest": 2}, "states_at_the_fermi_level_per_eV_per_atom_of_its_element": {"Sc 3d": 0.23, "Hf 5d": 0.29, "Ti 3d": 0.92, "N 2p": 0.089}}, "structure": {"cell": {"a": 5.342, "b": 9.257, "c": 5.35, "beta": 109.44}, "sites": [["Sc", "4g", 0, 0.3333, 0], ["Hf", "2a", 0, 0, 0], ["Ti", "2d", 0, 0.5, 0.5], ["Ti", "4h", 0, 0.1703, 0.5], ["N", "4i", 0.2448, 0, 0.738], ["N", "8j", 0.2471, 0.3337, 0.7396]], "relaxed_in": "r²SCAN", "starting_structure": "a calculated one from the Alexandria database"}, "ground_state": {"method": "r²SCAN", "program": "our DFT code", "energy_above_hull_meV_per_atom": 30, "magnetic_order": "none"}, "notes_on_the_results": {"notes": ["Within 1.5 eV of the Fermi level the density of states, per eV and atom and averaged over about 0.1 eV, is highest (0.72) at the upper end of that range. Within 1.5 eV of the Fermi level it is lowest (0.082) at the lower end of that range."]}, "run_times": {"this_property": ["Our DFT code, r²SCAN single point with density of states (12 atoms, 448 k-points, 2,925-point k-mesh for the density of states): 43 s on 16 vCPUs (AMD EPYC)."]}}